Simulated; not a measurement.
{"formula": "Sr2Al6O11", "space_group": "Pnnm", "property": "surface energy and band edges", "of": {"face": "(0 1 1)", "terminations": ["AlO, with Al at 0.23 Å beneath it as cut", "Sr, with O at 0.45 Å beneath it as cut"]}, "method": {"name": "r²SCAN on a slab", "program": "dft"}, "notes": ["Those differ slightly, which adds to the error of any difference between the runs, and can by itself fail a check.", "The cut breaks 10.5 Sr–O (2.58 to 3.06 Å) and 8.7 Al–O (1.74 to 1.93 Å) bonds per nm², for the two new faces together.", "The slab's two sides differ, so its energy and stress are their means, and any pair of numbers is in the order of the terminations.", "The slab is bare and stoichiometric. A learned potential (PET-OMat) chose its cut.", "The remaining notes are on the crystal's structure and ground state.", "The gap in r²SCAN is typically 20 to 30% too narrow, by our tests."], "caution": "Some of these results are doubtful; see the notes after them.", "values": {"mean_surface_energy_J_per_m2": null, "ionisation_energy_eV": null, "electron_affinity_eV": null}, "structure": {"cell": {"a": 4.883, "b": 21.936, "c": 8.404}, "sites": [["Sr", "4g", 0.0392, 0.1545, 0], ["Sr", "4g", 0.3818, 0.6386, 0], ["Al", "2a", 0, 0, 0], ["Al", "2c", 0, 0.5, 0], ["Al", "4e", 0, 0, 0.3331], ["Al", "8h", 0.0085, 0.4256, 0.321], ["Al", "8h", 0.1191, 0.286, 0.2054], ["O", "4g", 0.062, 0.2966, 0], ["O", "4g", 0.3294, 0.4551, 0], ["O", "4g", 0.3267, 0.0558, 0], ["O", "8h", 0.0033, 0.6537, 0.3187], ["O", "8h", 0.0246, 0.7843, 0.2629], ["O", "8h", 0.1504, 0.9513, 0.163], ["O", "8h", 0.1773, 0.5482, 0.1583]], "relaxed_in": "r²SCAN", "starting_structure": "a measured one from the Crystallography Open Database", "slab": {"atoms": 228, "thickness_A": 23.5, "surface_cell": {"a": 4.88, "b": 23.49, "gamma": 90.0}}}, "ground_state": {"method": "r²SCAN", "program": "dft", "energy_above_hull_meV_per_atom": 0, "magnetic_order": "none"}, "notes_on_the_results": {"notes": ["As cut, the slab has an electric field inside, from a polar cut or from charge that passes between its sides, and it wasn't relaxed. Another termination of this face needn't have one. Such a field tilts a slab's levels, and makes its energy depend on its thickness. So its figures are unreliable, and none is given as a value."], "on_the_method": {"known_error": "None applies, since it gives no value."}}, "run_times": {"this_property": ["The learned potential PET-OMat, first guess at the structure, which DFT may not use (76 atoms): 16 s on 4 vCPUs (AMD EPYC).", "The learned potential PET-OMat, screening and relaxations of candidate slabs, 8 runs: from 8 s (at most 128 atoms) to 13 min (at most 200 atoms, 4 faces) on 16 vCPUs, summing to 33 min.", "r²SCAN single point, 26 runs: from 14 s (76 atoms, 20 k-points) to 12 min (228 atoms, 24 k-points, cell with vacuum) on 16 vCPUs, summing to 71 min.", "r²SCAN relaxation in a fixed cell, 6 runs (cell with vacuum): from 40 s (76 atoms, 8 k-points, 6 steps) to 2.5 min (152 atoms, 8 k-points, 9 steps) on 16 vCPUs (AMD EPYC), summing to 10 min.", "r²SCAN single point with band energies, 5 runs: from 11 s (76 atoms, 8 k-points, bands at 1 k-point) to 4.8 min (152 atoms, 15 k-points, bands at 22 k-points, cell with vacuum) on 16 vCPUs (AMD EPYC), summing to 13 min.", "HSE06 single point (76 atoms, 8 k-points): 33 s on 32 vCPUs (AMD EPYC).", "HSE06 single point, 2 runs (76 atoms, 6 k-points, cell with vacuum): 9.7 to 10 min each on 16 vCPUs (AMD EPYC).", "HSE06 single point (152 atoms, 3 k-points, cell with vacuum): 95 min on 32 vCPUs (Intel Xeon).", "Together these used 90 vCPU-hours.", "These runs were for 6 cuts of its faces together."]}}